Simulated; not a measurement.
{"film": "amorphous CaMgSi₂O₆", "guest": "Ni", "method": "Plane-wave PAW DFT in our DFT code, at Γ, in fixed periodic cells with one added atom of the guest. Many starts were proposed by a learned potential, and r²SCAN found every structure here, with a cutoff of 330 eV, coarse grids and a held total spin. Energies are single points at those structures, with a free spin and the program's search for lower electronic states, in r²SCAN, r²SCAN+rVV10 and PBEsol at 570 eV, and in HSE06 and DD-PBE0 at 510 eV. (The cutoffs are smooth, and the program's warnings quote their upper ends, 10% higher.) Another method may prefer another site, spin or path than r²SCAN's. DD-PBE0 is PBE0 with 1/ε∞ of exact exchange, here 0.38. A full shell with a wide gap was tested for a magnetic state only in r²SCAN. There is no spin–orbit coupling, and no thermal or zero-point term. A cell's highest filled and lowest empty Kohn–Sham levels are given where they lie at the guest, shifted for its images, which can put them outside the gap.", "cells": "The film is modelled by 6 periodic cells, with no surface, which were chosen from 8 for a low energy, a wide gap and few dangling bonds. First the learned potential PET-MAD-S 1.6 quenched them from the melt at a median rate of about 70 K/ps, with springs to keep hot anions from pairing. r²SCAN, in an earlier build of our DFT code, then aged each by keeping whichever of over 100 local disturbances lowered it, and r²SCAN+rVV10 relaxed it to zero stress. This record uses 2 of them.", "check_against_measurements": "We found no measured energy of solution or charge level to check these against. Ten ions' bonds in silica, two silicate glasses and As₂Se₃ were a mean of 3.7% from those in X-ray absorption, and mostly too long, which missed our mark of 3%. The measured ions have compensating charges nearby, which these lack, and six are in a glass of another composition.", "known_errors": "Cells scatter by a median 0.14 eV, and in 10 trials another seed's first search moved the stablest energy by a mean of 0.15 eV (each about 6% of a typical one), and at worst by 0.65 eV. In cells four times as large, 9 energies at charge +1 moved by a mean of 0.02 eV (about 1%), 16 at +2 by 0.10 eV (2%), and 10 at higher charges by 0.25 eV (5%), and at worst by 0.53 eV. About a tenth of charged sites have a potential that is centred away from the guest, and can be further off. VASP's r²SCAN, at the same structures, differed from 21 energies of solution by a mean of 0.04 eV (1.5%). A search twice as hard found a site over 0.1 eV lower for 16 of 81 charges, and ended that much higher for 3. Real films have rarer and deeper sites, and other defects, than a few small cells do, and their density may differ.", "film_alone": {"atoms_in_a_cell": {"Ca": 11, "Mg": 11, "O": 66, "Si": 22}, "density_g_per_cm3": 2.88, "r²SCAN_permittivity_at_Γ_as_a_median_of_three_cells": {"static": 7.91, "optical": 2.63}, "gap_at_Γ_eV": {"r²SCAN": 4.8, "r²SCAN+rVV10": 4.7, "PBEsol": 4.13, "HSE06": 5.9, "DD-PBE0": 7.95}}, "definitions": "An energy of solution is that of moving one atom from its own crystal (ferromagnetic fcc Ni, relaxed in each semilocal method on a dense mesh), or from the vacuum, to the lowest site found in a cell. Any electrons go to or from the middle of that method's gap. A real contact sets another Fermi level, and each eV higher adds the charge × 1 eV, so a negative energy needn't mean that the metal dissolves. A charge is the whole cell's, and needn't be the guest's oxidation state. Its images are corrected by Kumagai and Oba's scheme. Charges from −1 to +3 were tried. A learned potential relaxed over 100 starts in a cell, in its voids and its bonds, and at each charge r²SCAN relaxed the lowest few and some others. In cell 1 r²SCAN also started from low sites found there for Ti, Mo and Li. In cell 2 r²SCAN also started from low sites found there for Mo, Co and Ir. The guest replaces no atom, so a slow reaction with the film could end lower. A charge has values only if r²SCAN leaves no loose electron, hole or spin in the film in at least half of the cells, though the film's own bonds may take up or give a pair of electrons. A level under 0 or over the gap lies in a band. Two of the film's atoms count as bonded up to 0.33 Å over their covalent radii's sum, unless both are Si, Ge, B or P and they share two or more N, O or C neighbours. A bond is listed as broken or made only if their distance also changes by over 0.5 Å, and a metal's contacts with metals, Si or Ge aren't listed.", "stablest_charge_at_mid-gap": {"r²SCAN": "+2", "r²SCAN+rVV10": "+2", "PBEsol": "+1", "HSE06": "+2", "DD-PBE0": "+2"}, "its_mean_energy_of_solution_eV": {"from_its_crystal": {"PBEsol": 1.9}, "from_the_free_atom": {"PBEsol": -3.56}}, "references'_moments_μB": {"the_free_atom": 2.0, "an_atom_of_its_crystal": {"r²SCAN": 0.7, "r²SCAN+rVV10": 0.7, "PBEsol": 0.6}}, "mean_charge_levels_over_the_valence_edge_eV": {"r²SCAN": {"+3/+2": 0.04, "+1/0": 3.19, "0/−1": 3.58}, "r²SCAN+rVV10": {"+3/+2": 0.04, "+1/0": 3.17, "0/−1": 3.59}, "PBEsol": {"+3/+2": 0.48, "+2/+1": 1.83, "+1/0": 2.38, "0/−1": 3.35}, "HSE06": {"+3/+2": 0.35, "+2/+1": 3.5, "+1/−1": 4.37}, "DD-PBE0": {"+3/+2": 1.07, "+2/+1": 5.08, "+1/−1": 5.73}}, "methods_agree_on": {"the_stablest_charge": false, "the_sign_from_its_crystal": true, "the_sign_from_the_free_atom": true}, "by_charge": {"−1": {"mean_from_its_crystal_eV": {"r²SCAN": 3.33, "r²SCAN+rVV10": 3.34, "PBEsol": 3.5}, "mean_from_the_free_atom_eV": {"r²SCAN": -1.26, "r²SCAN+rVV10": -1.51, "PBEsol": -1.96, "HSE06": -0.12, "DD-PBE0": 0.53}, "r²SCAN_lowest_sites": {"cell 1": {"charge_correction_in_that_eV": 0.16, "film's_bonds_changed": {"broken": {"Ca–O": 19, "Mg–O": 12, "Si–O": 4}, "made": {"Ca–O": 18, "Mg–O": 14, "Si–O": 3}}, "neighbours_Å": "O 1.91, O 2.00, Si 2.15", "guest's_Bader_charge_e": 0.13, "cell's_moment_μB": 1.0, "guest's_Hirshfeld_moment_μB": 0.78, "highest_filled_level": {"over_the_film's_valence_edge_eV": 3.45, "share_on_the_guest": 0.45}}, "cell 2": {"from_its_crystal_eV": 3.23, "charge_correction_in_that_eV": 0.24, "film's_bonds_changed": {"broken": {"Ca–O": 1, "Mg–O": 1, "Si–O": 2}, "made": {"Ca–O": 2, "Mg–O": 1}}, "neighbours_Å": "O 1.84, O 1.97, Si 2.18, Mg 2.54", "guest's_Bader_charge_e": 0.09, "cell's_moment_μB": 1.0, "guest's_Hirshfeld_moment_μB": 0.8, "highest_filled_level": {"over_the_film's_valence_edge_eV": 3.05, "share_on_the_guest": 0.47}, "lowest_empty_level": {"over_the_film's_valence_edge_eV": 5.06, "share_on_the_guest": 0.65}}}}, "0": {"mean_from_its_crystal_eV": {"r²SCAN": 2.16, "r²SCAN+rVV10": 2.1, "PBEsol": 2.22}, "mean_from_the_free_atom_eV": {"r²SCAN": -2.43, "r²SCAN+rVV10": -2.75, "PBEsol": -3.24, "HSE06": -1.49, "DD-PBE0": -0.93}, "r²SCAN_lowest_sites": {"cell 1": {"film's_bonds_changed": {"broken": {"Ca–O": 2, "Mg–O": 1}, "made": {"Ca–O": 1}}, "neighbours_Å": "O 1.84, O 1.88", "guest's_Bader_charge_e": 0.02, "cell's_moment_μB": 0, "highest_filled_level": {"over_the_film's_valence_edge_eV": 3.16, "share_on_the_guest": 0.9}, "atoms_within_3.6_Å_of_the_guest_xyz": "O -0.44 1.77 -0.27; O 0.24 -1.85 0.24; Mg -0.01 2.00 1.69; Si -1.39 -2.27 0.13; Si -1.67 1.93 -1.30; Ca 0.44 -1.19 2.57; O -2.24 -1.57 1.33; O 1.70 0.10 -2.59; O -1.95 0.70 -2.32; Ca 0.18 -1.96 -2.48; O -1.87 -2.15 -1.40; O 1.22 0.95 3.11; O 3.49 -0.10 -0.46; Si 3.00 -0.67 -1.86"}, "cell 2": {"from_its_crystal_eV": 2.03, "film's_bonds_changed": {"broken": {"Si–O": 1}, "made": {"Mg–O": 1}}, "neighbours_Å": "O 1.81, O 1.89, Si 2.10", "guest's_Bader_charge_e": 0.02, "cell's_moment_μB": 0, "highest_filled_level": {"over_the_film's_valence_edge_eV": 1.85, "share_on_the_guest": 0.88}, "lowest_empty_level": {"over_the_film's_valence_edge_eV": 4.57, "share_on_the_guest": 0.38}}}}, "+2": {"mean_from_its_crystal_eV": {"PBEsol": 2.13}, "mean_from_the_free_atom_eV": {"PBEsol": -3.33}, "r²SCAN_lowest_sites": {"cell 1": {"charge_correction_in_that_eV": 0.86, "film's_bonds_changed": {"broken": {"Ca–O": 5}, "made": {"Ca–O": 3}}, "neighbours_Å": "O 1.97, O 1.97, O 1.99, O 2.03", "guest's_Bader_charge_e": 1.31, "cell's_moment_μB": 2.0, "guest's_Hirshfeld_moment_μB": 1.71, "highest_filled_level": {"over_the_film's_valence_edge_eV": -0.44, "share_on_the_guest": 0.69}, "lowest_empty_level": {"over_the_film's_valence_edge_eV": 2.31, "share_on_the_guest": 0.84}}, "cell 2": {"charge_correction_in_that_eV": 0.33, "film's_bonds_changed": {"broken": {"Ca–O": 13, "Mg–O": 7, "Si–O": 4}, "made": {"Ca–O": 15, "Mg–O": 12, "Si–O": 3}}, "neighbours_Å": "O 2.00, O 2.12, O 2.15, O 2.21, O 2.27, O 2.43", "guest's_Bader_charge_e": 1.32, "cell's_moment_μB": 2.0, "guest's_Hirshfeld_moment_μB": 1.7, "highest_filled_level": {"over_the_film's_valence_edge_eV": 0.09, "share_on_the_guest": 0.31}, "lowest_empty_level": {"over_the_film's_valence_edge_eV": 2.8, "share_on_the_guest": 0.86}}}}, "+3": {"mean_from_its_crystal_eV": {"r²SCAN": 3.48, "r²SCAN+rVV10": 3.29, "PBEsol": 3.72}, "mean_from_the_free_atom_eV": {"r²SCAN+rVV10": -1.56, "PBEsol": -1.74, "HSE06": -0.92, "DD-PBE0": -1.18}, "r²SCAN_lowest_sites": {"cell 1": {"charge_correction_in_that_eV": 1.97, "film's_bonds_changed": {"broken": {"Ca–O": 22, "Mg–O": 11, "Si–O": 4}, "made": {"Ca–O": 20, "Mg–O": 12, "Si–O": 4}}, "neighbours_Å": "O 1.77, O 1.87, O 1.95, O 1.96, O 1.96", "guest's_Bader_charge_e": 1.39, "cell's_moment_μB": 1.0, "guest's_Hirshfeld_moment_μB": 0.89, "highest_filled_level": {"over_the_film's_valence_edge_eV": -1.08, "share_on_the_guest": 0.38}, "lowest_empty_level": {"over_the_film's_valence_edge_eV": 0.33, "share_on_the_guest": 0.47}}, "cell 2": {"from_its_crystal_eV": 3.29, "film's_bonds_changed": {"broken": {"Ca–O": 14, "Mg–O": 7, "Si–O": 4}, "made": {"Ca–O": 14, "Mg–O": 12, "Si–O": 3}}, "neighbours_Å": "O 1.88, O 1.89, O 1.94, O 2.00, O 2.35, O 2.44", "guest's_Bader_charge_e": 1.47, "cell's_moment_μB": 1.0, "guest's_Hirshfeld_moment_μB": 1.0, "lowest_empty_level": {"over_the_film's_valence_edge_eV": 0.25, "share_on_the_guest": 0.44}}}}}, "doubts": ["Some of these results are doubtful; see the notes after them."], "notes_on_the_results": {"doubts": ["At charge +3 in cell 1, the charge may only just stay at the guest, as it didn't in the search's first look, which can have been at another site."]}, "run_times": ["the guest's starting places, by geometry alone, 2 runs: 10 to 11 s each on 4 vCPUs (AMD EPYC).", "relaxations with a learned potential, and not DFT, 20 runs (111 atoms): 5 to 35 s each on one shared H100.", "relaxations at each charge, in r²SCAN at the searches' cutoff, in our DFT code, 2 runs (111 atoms): 187 to 213 s each on one H200.", "relaxations at each charge, in r²SCAN at the searches' cutoff, in our DFT code, 10 runs (111 atoms): 156 to 2,002 s each on 4 vCPUs (AMD EPYC, AMD EPYC 9755).", "relaxations of the film with the guest taken out, in r²SCAN at the searches' cutoff, in our DFT code, 6 runs (110 atoms): 138 to 753 s each on 4 vCPUs (AMD EPYC 9755).", "single points in r²SCAN, with the search for lower states, in our DFT code, 6 runs (110 atoms): 64 to 281 s each on 8 vCPUs (AMD EPYC 9755).", "single points in r²SCAN, then r²SCAN+rVV10, then PBEsol, with the search for lower states, in our DFT code, 12 runs (110 to 111 atoms): 50 to 449 s each on 8 vCPUs (AMD EPYC, AMD EPYC 9755, Intel Xeon).", "single points in HSE06, then DD-PBE0, with the search for lower states, in our DFT code, 8 runs (110 to 111 atoms): 20 to 49 s each on one H200.", "single points in HSE06, then DD-PBE0, with the search for lower states, in our DFT code, 4 runs (111 atoms): 34 to 51 s each on one H100.", "the free atom in r²SCAN, in our DFT code (1 atoms): 366 s on 8 vCPUs (AMD EPYC).", "the free atom in r²SCAN+rVV10, in our DFT code (1 atoms): 402 s on 8 vCPUs (AMD EPYC).", "the free atom in PBEsol, in our DFT code (1 atoms): 344 s on 8 vCPUs (AMD EPYC).", "the free atom in HSE06, in our DFT code (1 atoms): 171 s on 8 vCPUs (AMD EPYC).", "the free atom in DD-PBE0, in our DFT code (1 atoms): 193 s on 8 vCPUs (AMD EPYC).", "the guest's own crystal, relaxed in r²SCAN, in our DFT code (1 atoms): 9 s on 8 vCPUs (AMD EPYC).", "the guest's own crystal, relaxed in r²SCAN+rVV10, in our DFT code (1 atoms): 8 s on 8 vCPUs (AMD EPYC).", "the guest's own crystal, relaxed in PBEsol, in our DFT code (1 atoms): 8 s on 8 vCPUs (AMD EPYC)."]}